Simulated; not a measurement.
{"formula": "C7H14INaO6", "space_group": "C222_1", "property": "band gap", "method": {"name": "HSE06, without phonons or spin–orbit coupling, but for the values that name the coupling", "program": "dft"}, "notes": ["The change that spin–orbit coupling makes to the gap is from HSE06 made self-consistent with it."], "structure": {"cell": {"a": 6.847, "b": 11.26, "c": 15.3}, "sites": [["Na", "4b", 0, 0.2142, 0.25], ["H", "8c", -0.0127, 0.0351, 0.1209], ["H", "8c", 0.0298, 0.1918, 0.6298], ["H", "8c", 0.0421, 0.3878, 0.1011], ["H", "8c", 0.0582, 0.3921, 0.6968], ["H", "8c", 0.2214, 0.0528, 0.7408], ["H", "8c", 0.2308, 0.2566, 0.4436], ["H", "8c", 0.2405, 0.0862, 0.9465], ["C", "4b", 0, 0.6626, 0.25], ["C", "8c", 0.0885, 0.0594, 0.7806], ["C", "8c", 0.1078, 0.1719, 0.8365], ["C", "8c", 0.2316, 0.3376, 0.4039], ["O", "8c", 0.0507, 0.3512, 0.3589], ["O", "8c", 0.0848, 0.0453, 0.167], ["O", "8c", 0.1584, 0.2674, 0.7782], ["I", "4a", 0.7477, 0, 0]], "relaxed_in": "r²SCAN+rVV10", "starting_structure": "a measured one from the Crystallography Open Database"}, "values": {"band_gap_eV": 6.23, "gap_type": "direct", "valence_top_at": "Γ", "conduction_bottom_at": "Γ", "least_direct_gap_eV": 6.23, "band_gap_with_spin_orbit_eV": 6.02, "gap_type_with_spin_orbit": "indirect, but nearly direct", "least_direct_gap_with_spin_orbit_eV": 6.04}, "ground_state": {"method": "r²SCAN+rVV10", "program": "dft", "energy_above_hull_meV_per_atom": 199, "band_gap_eV": 5.41, "band_gap_with_spin_orbit_eV": 5.24, "magnetic_order": "none"}, "notes_on_the_results": {"on_the_method": {"known_error": "In our tests on 19 crystals other than halides to which it gave over 6 eV, HSE06 missed the measured gap, mostly an edge of absorption, by 0.65 eV on average, and was usually too narrow."}}, "run_times": {"this_property": ["HSE06 single point with band energies, 2 runs (58 atoms, 12 k-points): 53 s (bands at 3 k-points) and 61 s (bands at 2 k-points) on 16 vCPUs (AMD EPYC).", "HSE06+SOC single point with band energies (58 atoms, 12 k-points, bands at 2 k-points): 4.6 min on 32 vCPUs (AMD EPYC).", "Together these used 3.0 vCPU-hours."]}}